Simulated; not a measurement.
{"formula": "LaIn(AsO4)2", "space_group": "I-4", "property": "Pockels effect", "method": {"name": "r²SCAN perturbation theory for χ⁽²⁾, the Raman tensors, the Born charges and the vibrations at Γ, in a clamped cell at 0 K and at low optical frequency", "program": "The DFT code, with our own scripts for combining those by Veithen, Gonze and Ghosez's formula", "known_error": "In our tests on ten bulk crystals with gaps over 1.5 eV in r²SCAN, a main entry was typically 16% from the measured one and 0.6 to 1.3 times it, but three or four times off against films of AlN and GaN, and other entries were rougher."}, "notes": ["r is in Voigt's notation, with x, y and z along a, b and c. Symmetry gives the entries that aren't listed, and all change sign in the inverted crystal.", "Each largest value is over all polarisations of the light and directions of the field. The field's sense, which isn't given, is the one that makes r positive, and its parts' signs follow that.", "A field E changes the refractive index n by −n³rE/2.", "The remaining notes are on the crystal's structure and ground state.", "The gap in r²SCAN is typically 20 to 30% too narrow, by our tests."], "values": {"largest_r_pm_per_V": 1.74, "largest_n3r_pm_per_V": 14.3, "largest_n3r_over_the_permittivity_along_the_field_pm_per_V": 0.86, "of_the_largest_r": {"light_polarised": "at θ = 90° from z and φ = 33° from x", "field": "along c", "electrons_part_pm_per_V": 0.08, "ions_part_pm_per_V": 1.66, "clamped_permittivity_along_the_field": 16.7, "vibrations_that_give_most": [{"frequency_cm-1": 108, "part_pm_per_V": 1.69, "kinetic_energy": "68% on In, 19% on As and 13% on O"}]}, "r_pm_per_V": {"r63": 1.59, "r13": 0.7, "r41": 0.49, "r51": 0.18}, "electrons_parts_pm_per_V": {"r63": 0.05, "r13": 0.09, "r41": 0.05, "r51": 0.09}, "ions_parts_pm_per_V": {"r63": 1.55, "r13": 0.61, "r41": 0.44, "r51": 0.09}, "refractive_indices_for_light_polarised": {"across c": 2.018, "along c": 1.98}}, "structure": {"cell": {"a": 5.015, "c": 11.577}, "sites": [["La", "2a", 0, 0, 0], ["In", "2c", 0, 0.5, 0.25], ["As", "2b", 0, 0, 0.5], ["As", "2d", 0, 0.5, 0.75], ["O", "8g", 0.1339, 0.2489, 0.4194], ["O", "8g", 0.1581, 0.7505, 0.8223]], "relaxed_in": "r²SCAN", "starting_structure": "a calculated one from the Alexandria database"}, "ground_state": {"method": "r²SCAN", "program": "dft", "energy_above_hull_meV_per_atom": 67, "magnetic_order": "none"}, "notes_on_the_results": {"notes": ["The electrons' response keeps r²SCAN's own gap, which is about 2.7 eV on its k-mesh, though a mesh can miss the band edges. The cell is clamped, as above its acoustic resonances, so the part that a piezoelectric strain adds is left out.", "The product n³r is largest for about the same light and field as r.", "The ratio of n³r to the clamped permittivity along the field is largest for about the same light and field as r."]}, "run_times": {"this_property": ["r²SCAN DFPT Raman tensors and χ⁽²⁾ with their ground state (12 atoms, 5×5×5 k-mesh, further k-points of its own for the field's response): 1.8 min on 16 vCPUs (Intel Xeon).", "r²SCAN DFPT Γ-point phonons, permittivity and Born charges with their ground state (12 atoms, 128 k-points, further k-points of its own for the field's response): 54 s on 16 vCPUs (Intel Xeon).", "Together these used 43 vCPU-minutes."]}}